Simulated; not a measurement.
{"formula": "Sc6Co2Al", "space_group": "Immm", "property": "Bader charges", "method": {"name": "r²SCAN, with Bader's analysis of the density", "program": "our DFT code", "known_error": "In our tests on over 100 crystals, our DFT code's and VASP's mean charges of an element differed by 0.01 e in the median, and by about 0.3 e at most, in perchlorates, where our DFT code's match a calculation with all the electrons."}, "notes": ["Sites are numbered by element in the order of the structure's list, and are given only where an element's atoms differ by 0.05 e or more.", "A Bader charge is not an oxidation state: in a salt it's usually smaller, and in an alloy it also counts how the atoms share the space.", "Our own script averages the atoms' charges, and gives any maximum of the density on a bond between two like atoms of a non-metal or metalloid to those atoms.", "Electrons between the atoms, as in an electride, count as an atom's unless the density has a maximum there.", "The remaining notes are on the crystal's structure and ground state.", "r²SCAN puts the magnetic metals Cr, Fe and Co too low in energy beside many of their compounds, so one that has been made can seem unstable, most of all where that element is among its competing phases."], "caution": "The crystal's structure or ground state is in some doubt; see the notes after the results.", "structure": {"cell": {"a": 8.671, "b": 8.832, "c": 9.206}, "sites": [["Sc", "8l", 0, 0.2968, 0.2386], ["Sc", "8m", 0.1926, 0, 0.1758], ["Sc", "8n", 0.2824, 0.3148, 0], ["Co", "4g", 0, 0.1635, 0], ["Co", "4i", 0, 0, 0.3805], ["Al", "2b", 0, 0.5, 0.5], ["Al", "2d", 0.5, 0, 0.5]], "relaxed_in": "r²SCAN", "starting_structure": "a calculated one from the Alexandria database"}, "values": {"mean_charges_e": {"Sc": 1.18, "Co": -2.42, "Al": -2.27}, "charges_of_unlike_sites_e": {"Sc1": 1.04, "Sc2": 1.24, "Sc3": 1.27, "Co1": -2.54, "Co2": -2.3, "Al1": -2.62, "Al2": -1.91}, "mean_basin_volumes_Å3": {"Sc": 14.4, "Co": 27.0, "Al": 35.7}}, "ground_state": {"method": "r²SCAN", "program": "our DFT code", "energy_above_hull_meV_per_atom": 13, "magnetic_order": "antiferromagnetic", "kind_of_order_is_decided_in_this_method": false}, "notes_on_the_results": {"notes": ["The remaining notes are on the crystal's structure and ground state.", "The magnetic order is undecided, since the lowest states are too close to rank with confidence. DFT often gives a metal weak moments that the real one lacks, so this one's may not be real."]}, "run_times": {"this_property": ["Our DFT code, r²SCAN single point with Bader charges (36 atoms, 128 k-points, spin-polarised): 5.0 min on 16 vCPUs (AMD EPYC)."]}}